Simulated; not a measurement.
{"formula": "K3NpV2S6", "space_group": "C2/m", "property": "band gap", "method": {"name": "HSE06, without phonons or spin–orbit coupling", "program": "dft", "known_error": "We have no test on such magnets, and in our tests on four magnetic dioxides of actinides HSE06 missed the measured gap by 0.3 eV on average."}, "notes": ["The least direct gap is taken within one spin.", "HSE06 can open a false gap in a magnetic chalcogenide, pnictide or intermetallic compound of V, Cr, Fe, Co or Ni that is really a metal, or make a real gap far too wide: in one of our tests three times the measured one.", "HSE06 with spin–orbit coupling isn't set up here for magnets.", "Spin–orbit coupling, which is left out, splits a partly filled f shell, and may change this gap markedly.", "Coordinates of k are in the reciprocal axes of the conventional cell.", "The remaining notes are on the crystal's structure and ground state.", "A partly filled 5f shell has several states in r²SCAN, and a calculation can end in one that is up to 0.1 eV per atom above the lowest, with another gap and another ranking of the magnetic orders.", "The ground state's moments on neptunium are the spins alone, without the orbital moments that spin–orbit coupling brings. The real moments on neptunium, and their order, may be quite different, or they may vanish.", "Without a U, r²SCAN can turn an insulating sulfide or selenide with moments into a metal, as r²SCAN did GaV₄S₈ in our tests, though most such metals had no gap in HSE06 either.", "r²SCAN can give a metal moments that are too large, or that the real one lacks, and can choose the wrong order."], "caution": "The crystal's structure or ground state is in some doubt; see the notes after the results.", "structure": {"cell": {"a": 6.599, "b": 11.43, "c": 7.559, "beta": 107}, "sites": [["K", "2a", 0, 0, 0], ["K", "4g", 0, 0.3362, 0], ["Np", "2d", 0, 0.5, 0.5], ["V", "4h", 0, 0.1669, 0.5], ["S", "4i", 0.2094, 0, 0.6885], ["S", "8j", 0.2401, 0.3233, 0.6895]], "relaxed_in": "r²SCAN", "starting_structure": "a calculated one from the Alexandria database"}, "values": {"band_gap_eV": 0.38, "gap_type": "indirect, but nearly direct", "valence_top_at": "zone-boundary point k = (0, 0, 0.5)", "conduction_bottom_at": "Γ", "least_direct_gap_eV": 0.41, "least_direct_gap_at": "zone-boundary point k = (0, 0, 0.5)", "band_gap_with_spin_orbit_eV": null}, "ground_state": {"method": "r²SCAN", "program": "dft", "energy_above_hull_meV_per_atom": 22, "band_gap_eV": 0.0, "band_gap_with_spin_orbit_eV": 0.0, "magnetic_order": "ferromagnetic", "kind_of_order_is_decided_in_this_method": false}, "notes_on_the_results": {"notes": ["Both edges belong to the majority spin.", "The remaining notes are on the crystal's structure and ground state.", "The magnetic order is undecided, since the lowest states are too close to rank with confidence.", "The ground state's Fermi level lies about 0.1 eV below a gap of about 0.7 eV, with 1 hole between them for every 12 atoms. r²SCAN puts the filled 5f levels of neptunium too high and the empty ones too low, which can close a gap, and then makes its magnetic order unreliable."]}, "run_times": {"this_property": ["HSE06 single point with band energies, with its SCF unconverged, 2 runs (12 atoms, 4×4×4 k-mesh, spin-polarised): 47 s (bands at 6 k-points) and 2.9 min (bands at 5 k-points) on 16 vCPUs.", "HSE06 single point with band energies, 2 runs (12 atoms, 4×4×4 k-mesh, spin-polarised): 14 min (bands at 6 k-points) and 14 min (bands at 5 k-points) on 16 vCPUs (AMD EPYC).", "HSE06 single point with band energies (12 atoms, 4×4×4 k-mesh, bands at 6 k-points, spin-polarised): 21 min on 32 vCPUs (Intel Xeon).", "PBEsol+U single point, 2 runs (12 atoms, 12 k-points, spin-polarised): 8 to 42 s each on 4 vCPUs (AMD EPYC).", "PBEsol+U search for the lowest filling of the orbitals (12 atoms, 12 k-points, spin-polarised, light settings): 42 s on 4 vCPUs (AMD EPYC).", "Together these used 20 vCPU-hours."]}}